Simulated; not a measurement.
{"material": "amorphous SiO₂/largely crystalline HfO₂ with an oxide layer of 75% Sc and 25% Ge", "family": "dipole layers between amorphous silica and largely crystalline hafnia", "design": {"dopant": "Ge", "codopant": "Sc", "share": 75}, "added_cations_1e14_per_cm2": {"Ge": 1.81, "Sc": 5.44}, "method": "Learned potentials made this structure. NEP89 quenched the two films, and PET-MAD relaxed them, and then, with every mass set to 25 u, melted the middle of the stack at 5000 K, held it at 3200 K for 4.5 ps, cooled it to 1400 K in 9 ps and then to 100 K, and relaxed it. r²SCAN at 500 eV (PAW, Γ point, dipole correction) then relaxed it for up to 12 steps, towards 0.12 eV/Å. Atoms tagged 0 stayed where the potentials put them, and those tagged 2 moved as one body. The undoped stacks' and crystalline oxides' values were calculated beforehand in the DFT code, with the same PAW files. A threshold shift is the vacuum step of a blank, which is the same stack with a layer of HfO₂, less this stack's.", "check_against_measurements": "This method missed its check: for six elements, differences between mean shifts were 0.32 V off, where 0.25 was allowed and predicting no change gives 0.44. That supports a large change's direction, and not its size. The other quantities are unchecked. No measured shift was compared for Ge. Measured with Sc alone, in other stacks: −0.05 V for a whole film of its oxide, with fixed charge taken out (Adachi et al., ECS Transactions 11(4), 157, 2007).", "limits": "There is no silicon channel, gate metal or fixed charge, and the layer was put at the interface by hand. The potentials have no explicit long-range electrostatics. PET-MAD's energies favour large dipoles more than r²SCAN's do, so it probably exaggerates differences between layers. The slab's free faces can set its gap. The melt's height is fixed by an assumed volume for each oxide, which the added thickness mostly repeats.", "note": "This is one small glass. Its step scatters from glass to glass by 0.6 to 1.2 V, depending on the layer, so only the mean of many is a prediction. A state's shares are as the DFT code divides it among the atoms, and another division would give other shares.", "zero_of_the_shifts": "The blank only adds HfO₂ to HfO₂, which should shift nothing, yet its vacuum step lies 0.26 ± 0.05 V from that of the stack with no layer, for an unknown cause. So the zero of these shifts is unsure by about that much, and those from the blank were mostly more negative than the measured ones. This layer's mean shift is negative from the blank and positive from the stack with no layer, so the calculation doesn't show which way it moves a threshold.", "threshold_shift_of_all_cells_V": {"mean": -0.05, "standard_error": 0.074, "cells": 128, "mean_from_the_stack_with_no_layer": 0.215}, "r2SCAN": {"vacuum_step_hafnia_less_silica_eV": -0.499, "slab_gap_eV": 3.613, "highest_filled_state_shares": {"Si": 0.0, "O": 0.94, "Hf": 0.04, "Sc": 0.02, "Ge": 0.0}, "lowest_empty_state_shares": {"Si": 0.44, "O": 0.54, "Hf": 0.0, "Sc": 0.01, "Ge": 0.0}, "threshold_shift_V": -1.284, "largest_force_left_eV_per_angstrom": 0.065, "dopants": {"Ge": {"effective_coordination_number": 3.88, "oxygen_bond_angstrom": 1.752, "share_of_its_oxygens_on_Si": 0.62, "share_of_its_oxygens_on_Hf": 0.12}, "Sc": {"effective_coordination_number": 5.06, "oxygen_bond_angstrom": 2.069, "share_of_its_oxygens_on_Si": 0.5, "share_of_its_oxygens_on_Hf": 0.67}}, "Si_O_Si_bridges": 37, "oxygens_on_one_Si": 21, "O_O_bonds": 0}, "structure_from_the_learned_potentials": {"cell_angstrom": [10.5, 10.5, 29.0], "elements": "Si Si Si O O Si O Si O O O O O Si O Si O Si O O O Si O O Si O O O O O Si Si Si O Si Si O Si O O O O Si O Si O O O O O Si Si O O O Si Si O O O Si O O Si O O O O O O O O O O Hf O Hf Hf Hf O O Hf O O O O O O Hf Hf O Hf Hf O O Hf Hf O O Hf Hf Hf O O O Hf O Hf O Hf Hf O O O O O Hf O O Hf O O O O O O O O O O Hf O O O O O Hf O O Hf O O O Hf O O Sc O O Sc O Sc Sc O Ge O O O Ge O Sc O O O Sc", "tags": "011111111000010101011101111100100011001111100111110000000001000010010111211122221121122112212122121221212111221211121122111121211211222121222221111111111111111111111", "positions_angstrom": [[6.223, 4.49, 6.661], [6.205, 4.577, 9.709], [8.903, 2.147, 11.017], [2.917, 0.195, 15.161], [4.96, 9.421, 16.017], [1.632, 5.487, 10.677], [1.157, 4.796, 9.313], [5.217, 5.483, 14.555], [4.206, 3.011, 12.956], [4.187, 0.811, 6.01], [7.568, 8.087, 6.112], [6.368, 3.982, 8.189], [7.666, 4.291, 5.913], [0.922, 5.084, 14.697], [9.73, 7.758, 7.593], [3.207, 4.243, 12.939], [4.166, 2.169, 8.204], [7.921, 0.497, 14.772], [9.373, 4.705, 7.847], [10.116, 1.137, 11.304], [0.613, 9.534, 16.429], [4.014, 9.586, 11.512], [4.89, 8.663, 6.465], [6.782, 1.68, 14.742], [3.841, 9.387, 14.784], [6.215, 6.116, 10.201], [0.283, 5.523, 11.574], [6.831, 9.146, 10.636], [3.679, 10.112, 8.304], [10.27, 10.38, 7.321], [7.298, 10.344, 9.566], [9.988, 9.17, 8.335], [6.169, 7.696, 6.921], [6.127, 0.39, 8.486], [6.012, 7.814, 10.103], [2.89, 1.471, 16.182], [9.416, 6.224, 5.564], [9.2, 7.764, 6.058], [9.428, 3.342, 10.01], [2.822, 4.693, 11.396], [0.786, 6.628, 14.045], [0.639, 10.19, 13.718], [1.432, 8.471, 10.431], [8.571, 9.499, 9.012], [10.389, 3.931, 8.86], [4.604, 8.182, 10.811], [7.764, 1.204, 10.257], [8.158, 2.756, 12.289], [2.068, 7.003, 10.295], [4.274, 9.607, 13.137], [9.216, 4.729, 6.217], [3.746, 9.859, 6.684], [6.428, 7.874, 8.544], [5.076, 3.48, 6.055], [2.205, 9.547, 6.143], [0.645, 10.102, 5.988], [0.906, 2.618, 6.318], [0.977, 9.071, 8.955], [0.717, 1.18, 5.516], [5.959, 3.516, 10.786], [3.995, 2.358, 6.584], [5.842, 6.102, 6.623], [2.51, 2.918, 6.192], [4.596, 0.791, 8.967], [4.5, 0.428, 10.603], [0.59, 2.769, 7.938], [10.373, 3.712, 5.641], [2.417, 9.475, 11.197], [10.183, 8.895, 5.292], [6.566, 9.079, 18.328], [7.714, 9.976, 16.038], [1.574, 5.343, 16.139], [9.811, 4.748, 21.885], [8.657, 6.745, 13.05], [6.112, 2.764, 16.477], [1.134, 6.079, 20.061], [1.062, 0.613, 22.178], [6.311, 8.521, 23.275], [2.807, 3.275, 23.278], [6.311, 9.995, 21.886], [2.852, 6.441, 17.964], [9.772, 2.499, 19.536], [6.31, 2.023, 21.693], [1.045, 8.652, 19.951], [4.519, 8.727, 19.787], [4.559, 1.978, 23.65], [1.061, 1.983, 23.651], [1.788, 4.095, 13.744], [6.548, 2.277, 19.596], [9.81, 3.277, 23.278], [2.812, 9.998, 21.892], [8.077, 0.092, 17.997], [6.308, 3.273, 23.277], [6.386, 4.626, 13.761], [1.061, 7.231, 23.651], [9.814, 8.526, 23.28], [4.555, 10.048, 18.223], [2.811, 2.025, 21.692], [2.705, 8.969, 17.984], [4.56, 0.611, 22.177], [4.558, 5.86, 22.171], [8.074, 5.712, 14.766], [6.314, 7.271, 21.688], [4.615, 6.072, 19.968], [8.056, 1.978, 23.649], [9.907, 7.437, 19.518], [5.869, 6.696, 17.736], [2.667, 2.179, 19.589], [8.062, 7.228, 23.644], [1.06, 5.864, 22.175], [6.222, 7.444, 19.566], [1.057, 4.425, 23.704], [8.079, 3.42, 20.019], [1.171, 0.88, 20.024], [2.883, 1.009, 17.796], [4.559, 4.419, 23.699], [1.214, 4.966, 18.306], [1.04, 3.431, 19.857], [9.817, 2.027, 21.694], [2.811, 8.524, 23.278], [9.336, 9.132, 18.667], [5.668, 3.626, 18.374], [2.976, 8.067, 15.023], [4.487, 1.067, 19.963], [8.059, 4.421, 23.7], [8.049, 6.623, 19.935], [9.813, 9.998, 21.891], [0.238, 6.803, 17.828], [7.871, 2.188, 17.571], [6.31, 4.745, 21.886], [2.75, 7.649, 19.616], [9.971, 1.073, 18.056], [4.562, 7.226, 23.644], [2.809, 7.275, 21.691], [9.821, 7.277, 21.692], [7.618, 4.093, 15.977], [8.059, 5.86, 22.173], [10.064, 3.893, 17.925], [2.807, 4.747, 21.889], [8.06, 0.61, 22.178], [4.563, 9.668, 23.702], [8.059, 9.67, 23.703], [1.063, 9.673, 23.708], [4.503, 5.214, 17.959], [3.908, 5.565, 13.63], [6.064, 6.836, 14.8], [9.305, 3.056, 16.33], [1.312, 1.886, 15.876], [5.928, 1.015, 17.844], [0.806, 10.045, 18.464], [2.981, 3.831, 18.373], [6.233, 2.891, 12.795], [9.786, 10.096, 12.396], [0.101, 8.287, 11.489], [0.524, 0.352, 15.285], [8.106, 10.24, 13.387], [9.887, 4.546, 14.854], [9.384, 1.225, 15.211], [10.286, 6.823, 12.6], [4.941, 4.755, 16.001], [1.705, 7.602, 16.437], [8.324, 7.066, 16.065], [4.19, 2.329, 15.979], [7.952, 0.779, 19.97], [6.666, 8.077, 16.334]]}, "structure_after_r2SCAN": {"cell_angstrom": [10.5, 10.5, 29.0], "elements": "Si Si Si O O Si O Si O O O O O Si O Si O Si O O O Si O O Si O O O O O Si Si Si O Si Si O Si O O O O Si O Si O O O O O Si Si O O O Si Si O O O Si O O Si O O O O O O O O O O Hf O Hf Hf Hf O O Hf O O O O O O Hf Hf O Hf Hf O O Hf Hf O O Hf Hf Hf O O O Hf O Hf O Hf Hf O O O O O Hf O O Hf O O O O O O O O O O Hf O O O O O Hf O O Hf O O O Hf O O Sc O O Sc O Sc Sc O Ge O O O Ge O Sc O O O Sc", "tags": "011111111000010101011101111100100011001111100111110000000001000010010111211122221121122112212122121221212111221211121122111121211211222121222221111111111111111111111", "positions_angstrom": [[6.223, 4.49, 6.661], [6.258, 4.606, 9.698], [8.918, 2.171, 10.985], [3.06, 0.497, 14.973], [5.081, 9.737, 15.868], [1.685, 5.524, 10.566], [1.175, 4.818, 9.225], [5.314, 5.8, 14.324], [4.3, 3.211, 12.914], [4.187, 0.811, 6.01], [7.568, 8.087, 6.112], [6.368, 3.982, 8.189], [7.666, 4.291, 5.913], [1.041, 5.362, 14.552], [9.73, 7.758, 7.593], [3.315, 4.444, 12.815], [4.166, 2.169, 8.204], [8.016, 0.798, 14.58], [9.373, 4.705, 7.847], [10.149, 1.16, 11.169], [0.715, 9.89, 16.237], [4.069, 9.644, 11.463], [4.89, 8.663, 6.465], [6.851, 1.952, 14.594], [3.954, 9.659, 14.662], [6.258, 6.136, 10.205], [0.337, 5.564, 11.465], [6.855, 9.164, 10.638], [3.679, 10.112, 8.304], [10.27, 10.38, 7.321], [7.306, 10.364, 9.564], [9.988, 9.17, 8.335], [6.169, 7.696, 6.921], [6.127, 0.39, 8.486], [6.044, 7.829, 10.107], [2.987, 1.803, 15.948], [9.416, 6.224, 5.564], [9.2, 7.764, 6.058], [9.414, 3.388, 9.999], [2.901, 4.746, 11.247], [0.908, 6.867, 13.83], [0.724, 10.407, 13.539], [1.506, 8.503, 10.385], [8.571, 9.499, 9.012], [10.389, 3.931, 8.86], [4.63, 8.218, 10.784], [7.766, 1.227, 10.245], [8.232, 2.804, 12.268], [2.132, 7.04, 10.2], [4.412, 9.783, 13.042], [9.216, 4.729, 6.217], [3.746, 9.859, 6.684], [6.428, 7.874, 8.544], [5.076, 3.48, 6.055], [2.205, 9.547, 6.143], [0.645, 10.102, 5.988], [0.906, 2.618, 6.318], [0.977, 9.071, 8.955], [0.717, 1.18, 5.516], [6.034, 3.52, 10.745], [3.995, 2.358, 6.584], [5.842, 6.102, 6.623], [2.51, 2.918, 6.192], [4.596, 0.791, 8.967], [4.52, 0.489, 10.581], [0.59, 2.769, 7.938], [10.373, 3.712, 5.641], [2.476, 9.506, 11.16], [10.183, 8.895, 5.292], [6.709, 9.473, 18.128], [7.841, 10.313, 15.867], [1.683, 5.675, 15.978], [9.951, 5.215, 21.657], [8.703, 6.916, 12.824], [6.193, 3.116, 16.293], [1.274, 6.524, 19.839], [1.202, 1.08, 21.95], [6.451, 8.989, 23.047], [2.947, 3.742, 23.049], [6.451, 10.462, 21.658], [2.968, 6.843, 17.75], [9.91, 2.91, 19.314], [6.45, 2.49, 21.464], [1.187, 9.09, 19.717], [4.66, 9.137, 19.573], [4.699, 2.445, 23.422], [1.201, 2.45, 23.422], [1.915, 4.342, 13.648], [6.705, 2.721, 19.376], [9.951, 3.744, 23.049], [2.952, 10.465, 21.664], [8.202, 0.481, 17.802], [6.448, 3.741, 23.049], [6.478, 4.899, 13.576], [1.201, 7.698, 23.423], [9.954, 8.993, 23.051], [4.684, 10.438, 18.019], [2.951, 2.493, 21.464], [2.837, 9.376, 17.766], [4.7, 1.078, 21.949], [4.698, 6.327, 21.942], [8.15, 5.991, 14.6], [6.454, 7.739, 21.46], [4.747, 6.494, 19.738], [8.197, 2.446, 23.42], [10.045, 7.87, 19.306], [6.018, 7.08, 17.513], [2.8, 2.602, 19.366], [8.202, 7.696, 23.416], [1.2, 6.332, 21.946], [6.358, 7.847, 19.341], [1.197, 4.892, 23.476], [8.228, 3.864, 19.778], [1.277, 1.332, 19.793], [2.955, 1.401, 17.575], [4.699, 4.887, 23.47], [1.335, 5.357, 18.112], [1.169, 3.864, 19.653], [9.957, 2.495, 21.466], [2.952, 8.991, 23.049], [9.481, 9.563, 18.465], [5.778, 4.03, 18.158], [3.092, 8.341, 14.884], [4.605, 1.49, 19.736], [8.199, 4.888, 23.472], [8.189, 7.055, 19.722], [9.953, 10.465, 21.662], [0.332, 7.189, 17.618], [7.975, 2.575, 17.401], [6.45, 5.212, 21.657], [2.884, 8.069, 19.396], [10.1, 1.507, 17.781], [4.702, 7.694, 23.416], [2.95, 7.742, 21.462], [9.961, 7.744, 21.463], [7.726, 4.398, 15.788], [8.2, 6.327, 21.945], [10.203, 4.269, 17.694], [2.948, 5.215, 21.661], [8.2, 1.077, 21.949], [4.703, 10.135, 23.474], [8.199, 10.137, 23.475], [1.203, 10.141, 23.479], [4.624, 5.625, 17.737], [4.019, 5.831, 13.372], [6.171, 7.147, 14.579], [9.432, 3.354, 16.154], [1.414, 2.195, 15.592], [6.045, 1.406, 17.627], [0.951, 10.48, 18.245], [3.116, 4.24, 18.174], [6.308, 3.07, 12.759], [9.831, 10.143, 12.281], [0.162, 8.352, 11.382], [0.596, 0.668, 15.058], [8.157, 10.455, 13.239], [9.997, 4.847, 14.675], [9.474, 1.545, 14.965], [10.346, 6.902, 12.437], [5.027, 5.121, 15.789], [1.781, 7.972, 16.281], [8.452, 7.417, 15.811], [4.274, 2.689, 15.774], [8.107, 1.218, 19.755], [6.802, 8.423, 16.114]]}, "run_times": ["melt and quench of 2 cells with the learned potential PET-MAD, 64 runs (165 atoms): 1,991 to 5,880 s each on 4 vCPUs (AMD EPYC, Intel Xeon).", "r²SCAN relaxation, 128 runs (165 atoms): 129 to 1,307 s each on 16 vCPUs (AMD EPYC, Intel Xeon).", "HSE06 single point, 4 runs (165 atoms): 437 to 1,139 s each on 16 vCPUs (AMD EPYC, Intel Xeon)."]}